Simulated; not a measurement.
{"material": "amorphous SiO₂/largely crystalline HfO₂ with an oxide layer of 75% Na and 25% Ta", "family": "dipole layers between amorphous silica and largely crystalline hafnia", "design": {"dopant": "Na", "codopant": "Ta", "share": 25}, "added_cations_1e14_per_cm2": {"Na": 5.44, "Ta": 1.81}, "method": "Learned potentials made this structure. NEP89 quenched the two films, and PET-MAD relaxed them, and then, with every mass set to 25 u, melted the middle of the stack at 5000 K, held it at 3200 K for 4.5 ps, cooled it to 1400 K in 9 ps and then to 100 K, and relaxed it. r²SCAN at 500 eV (PAW, Γ point, dipole correction) then relaxed it for up to 12 steps, towards 0.12 eV/Å. Atoms tagged 0 stayed where the potentials put them, and those tagged 2 moved as one body. The undoped stacks' and crystalline oxides' values were calculated beforehand in the DFT code, with the same PAW files. A threshold shift is the vacuum step of a blank, which is the same stack with a layer of HfO₂, less this stack's.", "check_against_measurements": "This method missed its check: for six elements, differences between mean shifts were 0.32 V off, where 0.25 was allowed and predicting no change gives 0.44. That supports a large change's direction, and not its size. The other quantities are unchecked. No measured shift was compared for Na.", "limits": "There is no silicon channel, gate metal or fixed charge, and the layer was put at the interface by hand. The potentials have no explicit long-range electrostatics. PET-MAD's energies favour large dipoles more than r²SCAN's do, so it probably exaggerates differences between layers. The slab's free faces can set its gap. The melt's height is fixed by an assumed volume for each oxide, which the added thickness mostly repeats.", "note": "This is one small glass. Its step scatters from glass to glass by 0.6 to 1.2 V, depending on the layer, so only the mean of many is a prediction. A state's shares are as the DFT code divides it among the atoms, and another division would give other shares.", "zero_of_the_shifts": "The blank only adds HfO₂ to HfO₂, which should shift nothing, yet its vacuum step lies 0.26 ± 0.05 V from that of the stack with no layer, for an unknown cause. So the zero of these shifts is unsure by about that much, and those from the blank were mostly more negative than the measured ones.", "threshold_shift_of_all_cells_V": {"mean": -1.334, "standard_error": 0.088, "cells": 127, "mean_from_the_stack_with_no_layer": -1.066}, "r2SCAN": {"vacuum_step_hafnia_less_silica_eV": -0.257, "slab_gap_eV": 3.474, "highest_filled_state_shares": {"O": 0.94, "Si": 0.05, "Hf": 0.0, "Ta": 0.0, "Na": 0.01}, "lowest_empty_state_shares": {"O": 0.47, "Si": 0.11, "Hf": 0.04, "Ta": 0.32, "Na": 0.06}, "threshold_shift_V": -1.534, "largest_force_left_eV_per_angstrom": 0.198, "dopants": {"Na": {"effective_coordination_number": 4.09, "oxygen_bond_angstrom": 2.369, "share_of_its_oxygens_on_Si": 0.6, "share_of_its_oxygens_on_Hf": 0.45}, "Ta": {"effective_coordination_number": 5.44, "oxygen_bond_angstrom": 1.975, "share_of_its_oxygens_on_Si": 0.45, "share_of_its_oxygens_on_Hf": 0.55}}, "Si_O_Si_bridges": 42, "oxygens_on_one_Si": 11, "O_O_bonds": 0}, "structure_from_the_learned_potentials": {"cell_angstrom": [10.5, 10.5, 28.0], "elements": "O O Si O Si O Si O O O O Si O Si O O Si O O O O O O Si O O O O Si O O O Si Si Si O O Si O O Si O Si O O Si Si O O Si O Si Si O Si Si O O O O O O O O O O O Si O O Si Si Hf O O Hf O Hf Hf O O O O O O Hf O Hf O O O O O Hf Hf O Hf Hf O O Hf Hf O O Hf Hf Hf O O Hf O Hf O O O O O O Hf Hf O O O Hf O Hf O O O O O O O O O O O O Hf O O O Hf Hf O Ta O O Na O O Na Na Na O O O Ta Na Na", "tags": "1110001100010010101011111100111101111010010011000101000010111001101101012222221122122222112122221221112112112121112222121212112111211111211211211111111111111111", "positions_angstrom": [[6.985, 5.036, 10.648], [3.484, 5.576, 9.931], [0.533, 6.189, 10.592], [10.055, 2.446, 8.863], [4.059, 4.326, 5.913], [10.076, 6.903, 7.704], [3.207, 6.163, 11.418], [8.204, 1.052, 12.63], [9.13, 8.247, 5.826], [6.52, 6.773, 7.667], [8.006, 0.011, 5.758], [4.462, 8.842, 10.536], [5.602, 4.932, 5.847], [1.937, 6.441, 5.605], [1.194, 7.377, 9.644], [5.473, 0.71, 6.495], [7.404, 5.316, 12.225], [7.048, 4.171, 7.899], [7.418, 6.998, 12.194], [9.766, 10.467, 7.611], [8.97, 0.377, 10.1], [5.601, 7.982, 9.802], [3.722, 9.555, 9.216], [2.666, 0.213, 8.906], [7.278, 2.55, 10.182], [9.808, 6.878, 11.33], [3.003, 5.303, 5.067], [2.064, 6.485, 7.23], [9.198, 0.194, 11.693], [8.77, 4.718, 12.911], [2.199, 3.335, 9.329], [3.907, 5.437, 12.652], [3.913, 1.186, 6.339], [8.477, 7.742, 11.224], [6.64, 3.805, 9.534], [4.941, 9.981, 11.53], [4.489, 5.778, 15.292], [9.46, 9.825, 6.121], [4.962, 3.565, 9.422], [7.665, 1.368, 7.952], [1.809, 9.397, 5.862], [8.115, 7.906, 9.653], [6.841, 5.403, 6.844], [6.835, 9.361, 7.871], [8.703, 9.162, 11.962], [0.619, 3.279, 9.812], [6.793, 7.977, 8.726], [0.389, 10.054, 5.337], [3.007, 0.001, 5.63], [4.794, 4.995, 13.952], [3.948, 2.685, 5.62], [3.541, 4.225, 9.002], [1.074, 7.456, 8.065], [0.328, 6.162, 5.3], [9.141, 1.09, 8.627], [9.542, 6.713, 6.178], [2.318, 1.619, 13.068], [3.537, 4.511, 7.393], [6.273, 4.995, 13.311], [6.703, 1.519, 17.122], [0.154, 4.861, 9.77], [3.166, 1.264, 7.785], [1.465, 8.93, 7.425], [0.544, 2.832, 11.35], [3.525, 7.782, 11.366], [2.218, 7.992, 5.1], [0.148, 0.461, 12.323], [7.834, 1.084, 14.217], [8.254, 5.712, 6.064], [1.54, 0.458, 9.902], [6.946, 0.243, 7.001], [0.816, 1.974, 12.715], [9.681, 8.859, 22.496], [2.678, 2.362, 20.927], [7.926, 4.766, 22.923], [7.93, 0.952, 21.408], [9.676, 2.364, 20.924], [4.428, 0.952, 21.411], [4.331, 5.327, 17.344], [7.934, 1.198, 19.25], [2.678, 7.61, 20.911], [0.929, 10.004, 22.928], [7.946, 8.98, 18.89], [7.932, 10.008, 22.929], [9.68, 5.082, 21.108], [6.18, 8.861, 22.5], [6.178, 10.336, 21.118], [0.931, 6.197, 21.391], [7.898, 2.602, 14.877], [7.855, 3.782, 18.874], [4.426, 10.007, 22.933], [2.59, 9.268, 17.254], [9.684, 7.61, 20.908], [2.68, 3.615, 22.509], [6.179, 3.618, 22.504], [7.927, 2.322, 22.88], [2.643, 2.708, 18.755], [9.678, 3.616, 22.506], [9.681, 10.336, 21.112], [6.185, 6.472, 17.375], [4.249, 10.408, 17.589], [7.903, 5.294, 17.456], [4.431, 2.32, 22.884], [4.46, 3.758, 18.852], [6.154, 7.925, 18.777], [0.929, 0.951, 21.406], [9.616, 2.588, 18.734], [0.922, 6.43, 19.206], [0.929, 7.561, 22.866], [9.685, 7.812, 18.825], [0.93, 4.76, 22.924], [0.908, 5.191, 17.348], [6.076, 9.461, 17.241], [4.374, 8.954, 19.063], [6.179, 5.083, 21.103], [7.932, 7.568, 22.862], [6.174, 2.363, 20.924], [2.681, 5.08, 21.11], [2.64, 7.794, 18.799], [7.93, 6.201, 21.389], [6.188, 1.006, 14.138], [4.431, 4.764, 22.925], [7.954, 6.481, 19.252], [2.679, 8.858, 22.499], [0.918, 8.984, 19.2], [8.043, 10.407, 17.4], [0.925, 2.317, 22.881], [4.349, 6.448, 19.177], [9.75, 1.159, 17.34], [4.431, 1.284, 16.005], [6.181, 7.613, 20.91], [9.656, 6.442, 17.338], [2.657, 3.988, 17.07], [0.007, 2.675, 13.942], [0.852, 3.752, 18.849], [9.574, 3.851, 16.946], [4.433, 7.567, 22.862], [2.573, 6.493, 17.241], [6.195, 2.622, 18.798], [2.679, 10.335, 21.115], [9.811, 9.144, 17.178], [4.498, 1.209, 19.147], [4.43, 6.199, 21.389], [0.886, 10.417, 17.8], [8.129, 5.42, 15.424], [5.806, 2.392, 15.543], [0.414, 5.173, 15.228], [0.851, 1.25, 19.348], [6.52, 0.618, 10.274], [2.419, 1.262, 17.402], [1.635, 5.96, 11.735], [2.453, 2.498, 15.248], [6.262, 9.167, 13.374], [4.492, 1.683, 12.633], [4.624, 3.392, 14.329], [8.288, 10.394, 15.192], [6.003, 3.892, 16.838], [9.398, 4.193, 14.743], [2.158, 10.014, 12.023], [9.491, 7.602, 15.381]]}, "structure_after_r2SCAN": {"cell_angstrom": [10.5, 10.5, 28.0], "elements": "O O Si O Si O Si O O O O Si O Si O O Si O O O O O O Si O O O O Si O O O Si Si Si O O Si O O Si O Si O O Si Si O O Si O Si Si O Si Si O O O O O O O O O O O Si O O Si Si Hf O O Hf O Hf Hf O O O O O O Hf O Hf O O O O O Hf Hf O Hf Hf O O Hf Hf O O Hf Hf Hf O O Hf O Hf O O O O O O Hf Hf O O O Hf O Hf O O O O O O O O O O O O Hf O O O Hf Hf O Ta O O Na O O Na Na Na O O O Ta Na Na", "tags": "1110001100010010101011111100111101111010010011000101000010111001101101012222221122122222112122221221112112112121112222121212112111211111211211211111111111111111", "positions_angstrom": [[6.878, 5.065, 10.494], [3.39, 5.713, 9.704], [0.471, 6.21, 10.59], [10.055, 2.446, 8.863], [4.059, 4.326, 5.913], [10.076, 6.903, 7.704], [3.149, 6.272, 11.2], [8.294, 1.151, 12.379], [9.13, 8.247, 5.826], [6.52, 6.773, 7.667], [8.006, 0.011, 5.758], [4.394, 8.917, 10.411], [5.602, 4.932, 5.847], [1.937, 6.441, 5.605], [1.124, 7.404, 9.645], [5.473, 0.71, 6.495], [7.308, 5.243, 12.064], [7.048, 4.171, 7.899], [7.369, 6.906, 12.147], [9.766, 10.467, 7.611], [9.033, 0.303, 10.046], [5.628, 8.056, 9.838], [3.694, 9.461, 8.996], [2.675, 0.182, 8.874], [7.167, 2.529, 10.146], [9.797, 6.909, 11.394], [3.003, 5.303, 5.067], [2.064, 6.485, 7.23], [9.256, 0.116, 11.624], [8.697, 4.583, 12.589], [2.147, 3.389, 9.355], [4.035, 5.492, 12.243], [3.913, 1.186, 6.339], [8.421, 7.707, 11.228], [6.556, 3.783, 9.478], [4.665, 10.146, 11.365], [4.331, 6.017, 14.855], [9.46, 9.825, 6.121], [4.871, 3.579, 9.447], [7.665, 1.368, 7.952], [1.809, 9.397, 5.862], [8.121, 7.845, 9.641], [6.841, 5.403, 6.844], [6.835, 9.361, 7.871], [8.65, 9.142, 11.942], [0.56, 3.32, 9.803], [6.793, 7.977, 8.726], [0.389, 10.054, 5.337], [3.007, 0.001, 5.63], [4.688, 5.07, 13.646], [3.948, 2.685, 5.62], [3.48, 4.262, 8.98], [1.074, 7.456, 8.065], [0.328, 6.162, 5.3], [9.141, 1.09, 8.627], [9.542, 6.713, 6.178], [2.27, 1.688, 12.91], [3.537, 4.511, 7.393], [6.199, 4.759, 13.135], [6.247, 1.625, 16.719], [0.071, 4.892, 9.759], [3.166, 1.264, 7.785], [1.465, 8.93, 7.425], [0.413, 2.808, 11.303], [3.415, 7.878, 11.215], [2.218, 7.992, 5.1], [0.177, 0.364, 12.314], [7.622, 1.261, 13.827], [8.254, 5.712, 6.064], [1.61, 0.45, 9.923], [6.946, 0.243, 7.001], [0.746, 1.936, 12.627], [9.393, 9.076, 21.977], [2.389, 2.579, 20.408], [7.638, 4.983, 22.404], [7.642, 1.169, 20.889], [9.388, 2.581, 20.406], [4.14, 1.169, 20.892], [4.076, 5.523, 16.877], [7.664, 1.405, 18.736], [2.39, 7.827, 20.392], [0.641, 10.221, 22.409], [7.646, 9.181, 18.398], [7.644, 10.225, 22.41], [9.392, 5.299, 20.589], [5.892, 9.078, 21.981], [5.89, 10.554, 20.6], [0.643, 6.414, 20.872], [7.702, 2.686, 14.632], [7.598, 3.976, 18.364], [4.138, 10.224, 22.415], [2.334, 9.482, 16.724], [9.396, 7.827, 20.389], [2.392, 3.832, 21.99], [5.891, 3.835, 21.985], [7.639, 2.539, 22.361], [2.383, 2.913, 18.279], [9.39, 3.833, 21.988], [9.393, 10.553, 20.594], [5.941, 6.635, 16.88], [3.982, 10.639, 17.11], [7.647, 5.486, 16.964], [4.142, 2.537, 22.365], [4.197, 3.992, 18.394], [5.863, 8.106, 18.262], [0.641, 1.168, 20.888], [9.362, 2.77, 18.251], [0.657, 6.661, 18.696], [0.641, 7.778, 22.348], [9.406, 8.02, 18.303], [0.642, 4.977, 22.406], [0.679, 5.408, 16.91], [5.767, 9.557, 16.679], [4.098, 9.186, 18.561], [5.891, 5.3, 20.584], [7.644, 7.785, 22.343], [5.886, 2.58, 20.405], [2.393, 5.297, 20.592], [2.37, 8.031, 18.28], [7.642, 6.418, 20.87], [6.022, 1.393, 13.448], [4.143, 4.981, 22.406], [7.684, 6.692, 18.734], [2.391, 9.076, 21.98], [0.642, 9.208, 18.656], [7.748, 10.599, 16.956], [0.637, 2.534, 22.362], [4.092, 6.682, 18.66], [9.45, 1.348, 16.832], [4.268, 1.173, 15.295], [5.893, 7.83, 20.391], [9.403, 6.628, 16.84], [2.412, 4.201, 16.624], [-0.077, 2.629, 13.857], [0.596, 3.96, 18.391], [9.369, 4.013, 16.514], [4.145, 7.784, 22.343], [2.326, 6.706, 16.742], [5.909, 2.856, 18.318], [2.391, 10.552, 20.596], [9.516, 9.344, 16.668], [4.195, 1.446, 18.662], [4.142, 6.416, 20.871], [0.615, 10.621, 17.253], [7.98, 5.534, 14.96], [5.559, 2.499, 15.053], [0.26, 5.319, 14.804], [0.583, 1.449, 18.806], [6.572, 0.651, 10.818], [2.212, 1.474, 16.891], [1.635, 5.938, 11.66], [2.262, 2.69, 14.908], [5.515, 9.687, 14.283], [4.238, 2.089, 12.026], [4.243, 3.542, 14.07], [7.774, 10.498, 14.806], [5.73, 4.031, 16.353], [9.29, 4.237, 14.445], [2.302, 10.078, 12.031], [9.183, 7.662, 14.786]]}, "run_times": ["melt and quench of 2 cells with the learned potential PET-MAD, 64 runs (160 atoms): 1,994 to 6,026 s each on 4 vCPUs (AMD EPYC, Intel Xeon).", "r²SCAN relaxation, 127 runs (160 atoms): 106 to 1,113 s each on 16 vCPUs (AMD EPYC, Intel Xeon).", "HSE06 single point, 4 runs (160 atoms): 590 to 739 s each on 16 vCPUs (AMD EPYC, Intel Xeon)."]}